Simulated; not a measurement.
{"formula": "LaSe2", "space_group": "P2_1/c", "property": "point defect", "of": {"defect": "As on Se's site", "site": ["Se", "4e", 0.4978, 0.6762, 0.384]}, "method": {"name": "DD-RSH-CAM supercell at one k-point, with the atoms held where r²SCAN+rVV10 left them after a search in PBEsol, and corrected for its size", "program": "VASP 6.6.1, with our DFT code for the band gap and the permittivities, and pydefect 0.10.1 for the correction", "known_error": "Four deep acceptors' levels were 0.4 to 1.2 eV deeper than measured."}, "notes": ["Only the nearest neighbours are listed, so longer bonds may be left out.", "A shallow level's depth isn't the hybrid's own, since the model takes its mass and permittivity from the study in r²SCAN."], "caution": "Some of these results are doubtful; see the notes after them.", "structure": {"cell": {"a": 8.585, "b": 4.262, "c": 8.516, "beta": 90.16}, "sites": [["La", "4e", 0.2236, 0.2211, 0.3727], ["Se", "4e", 0.1344, 0.7418, 0.1253], ["Se", "4e", 0.4978, 0.6762, 0.384]], "relaxed_in": "r²SCAN+rVV10", "starting_structure": "a calculated one from the Materials Project"}, "values": {"host_band_gap_eV": 0.58, "stable_charges": [0, -1], "transition_levels": [{"charges": "0/-1", "above_valence_band_eV": 0.0, "below_conduction_band_eV": 0.58, "kind": "shallow acceptor"}]}, "ground_state": {"method": "r²SCAN+rVV10", "program": "our DFT code", "energy_above_hull_meV_per_atom": 0, "magnetic_order": "none"}, "notes_on_the_results": {"notes": ["Charges from +1 to −1 were calculated, in a supercell of 48 atoms whose images lie 12.0 Å apart. There, at one mean-value k-point, away from Γ, VASP relaxed nine defect structures with PBEsol, and then, with r²SCAN+rVV10, the best at each charge that the defect held. A relaxation stops, often at its first step in the second functional, once it is predicted to gain under 4 meV more in the first or 8 meV in the second, and that gain is counted. One that runs out of steps may have up to 50 meV left. The size correction (after Kumagai and Oba) uses a static permittivity of 17 to 41 by axis. Of two sites it is on the one that is lowest at a charge of −1, by 1.75 eV in PBEsol. Its other charges were started only there, and on another site its levels may differ.", "VASP then ran DD-RSH-CAM on two of the defect's structures and on the perfect cell, with the atoms held. Those are the states that were stable in r²SCAN or might become so, and the hybrid hasn't tested any other charge. The valence-band top is the perfect cell's highest level, moved by r²SCAN's step from its k-point to the true top, and the gap of 0.6 eV is DD-RSH-CAM's by our DFT code. DD-RSH-CAM's share of exact exchange falls from 100% at short range to 9% at long range, which is the inverse of the crystal's electronic permittivity, and is half way between at 0.4 Å.", "As the Fermi level rises through the gap, the defect's charge goes from 0 to −1. (0/−1) is shallow: no deeper state of its hole was found, and a hydrogen-like model with a calculated band mass of 0.32 free-electron masses binds it by under 0.01 eV. No positive state was found to be stable in the gap.", "Counting from the valence-band top, the study from r²SCAN+rVV10's energies, in HSE06's gap of 0.7 eV, has (0/−1) shallow, under 0.01 eV from the valence-band top by a hydrogen-like model.", "At a charge of −1, it has 4 Se at 2.52 to 3.00 Å, where Se had 2 Se at 2.48 to 3.12 Å.", "In DD-RSH-CAM some of the charge is in a band at a charge of 0, so that state is left out.", "Much of the conduction-band bottom lies on La, whose 4f levels r²SCAN+rVV10 misplaces, so the defect's levels are less sure than usual.", "These further numbers aren't settled. A state at a charge of 0 isn't counted, since some of the charge is in a band. If it is counted, then by DD-RSH-CAM's own states, at 0 and −1, (0/−1) lies 0.04 eV inside the valence band. The energy of so spread a hole depends on the cell. At its one k-point, the perfect crystal's highest filled level lies 0.39 eV below the valence-band top, and the hole gains up to 0.16 eV by exchange with itself.", "The remaining notes are on the crystal's structure and ground state.", "In r²SCAN+rVV10, a gap as narrow as this crystal's is often half the real one, or less."]}, "run_times": {"this_property": ["Our DFT code, r²SCAN DFPT permittivity and Born charges with their ground state (12 atoms, 72 k-points, 270-point k-mesh for the density and further k-points of its own for the field's response): 2.6 min on 16 vCPUs (AMD EPYC).", "Our DFT code, RPA@r²SCAN dielectric matrix at one q-point with its ground state (12 atoms, 2 k-points, 1,300 empty bands, 150 eV screening cutoff): 32 s on 16 vCPUs (AMD EPYC).", "Our DFT code, DD-RSH-CAM single point (12 atoms, 72 k-points): 4.7 min on 16 vCPUs (AMD EPYC).", "Our DFT code, DD-RSH-CAM's screened stand-in single point with band energies (12 atoms, 72 k-points, bands at 2 k-points): 6.8 min on 16 vCPUs (AMD EPYC).", "Our DFT code, r²SCAN single point, 2 runs (12 atoms): 10 s (36 k-points) and 18 s (108 k-points) on 4 vCPUs (AMD EPYC).", "Our DFT code, r²SCAN single point with band energies (12 atoms, 72 k-points, bands at 147 k-points): 20 s on 16 vCPUs (AMD EPYC).", "Our DFT code, r²SCAN single point with band energies, 3 runs (12 atoms, 72 k-points): from 13 s (bands at 4 k-points) to 19 s (bands at 31 k-points) on 4 vCPUs (AMD EPYC), summing to 49 s.", "Our DFT code, HSE06 single point with band energies (12 atoms, 72 k-points, bands at 2 k-points): 6.6 min on 16 vCPUs (AMD EPYC).", "Our DFT code, r²SCAN DFPT Γ-point phonons, permittivity and Born charges with their ground state (12 atoms, 72 k-points, 270-point k-mesh for the density and further k-points of its own for the field's response): 4.4 min on 16 vCPUs (AMD EPYC).", "pydefect, finite-size charge corrections, 19 runs: 2 to 3 s each on 4 vCPUs, summing to 39 s.", "Its runs, timed or not, include those on the perfect crystal, and the semilocal search for the defect's structures."]}}